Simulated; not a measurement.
{"formula": "C12H17ClN4O", "space_group": "P-1", "property": "band gap", "method": {"name": "HSE06, without phonons or spin–orbit coupling, but for the values that name the coupling", "program": "dft", "known_error": "In our tests on crystals of molecules or rare-gas atoms, HSE06's gap was 2 to 4.6 eV narrower than our G₀W₀'s and 3.8 narrower than one measured band gap, though 0.3 above one edge of absorption."}, "notes": ["Coordinates of k are in the reciprocal axes of the conventional cell."], "values": {"band_gap_eV": 4.03, "gap_type": "indirect", "valence_top_at": "zone-boundary point k = (0.5, 0, 0)", "conduction_bottom_at": "zone-boundary point k = (0, 0.5, 0)", "least_direct_gap_eV": 4.06, "least_direct_gap_at": "zone-boundary point k = (0.5, 0, 0)", "band_gap_with_spin_orbit_eV": 4.03}, "structure": {"cell": {"a": 8.337, "b": 8.534, "c": 8.738, "alpha": 83.89, "beta": 84.55, "gamma": 91.01}, "sites": [["C", "2i", 0.0279, 0.2511, 0.0953], ["C", "2i", 0.085, 0.6321, 0.2927], ["C", "2i", 0.0809, 0.8111, 0.2872], ["C", "2i", 0.0962, 0.9838, 0.8057], ["C", "2i", 0.1487, 0.8669, 0.4295], ["C", "2i", 0.2156, 0.212, 0.6363], ["C", "2i", 0.2587, 0.5793, 0.2993], ["C", "2i", 0.2427, 0.7506, 0.855], ["C", "2i", 0.2513, 0.9164, 0.829], ["C", "2i", 0.3215, 0.8135, 0.4375], ["C", "2i", 0.3324, 0.6353, 0.4379], ["C", "2i", 0.3942, 1.0005, 0.8571], ["H", "2i", 0.0112, 0.5769, 0.3953], ["H", "2i", 0.0342, 0.5926, 0.1925], ["H", "2i", 0.0733, 0.8179, 0.5342], ["H", "2i", 0.157, 0.8628, 0.1849], ["H", "2i", 0.1474, 0.4447, 0.9819], ["H", "2i", 0.1436, 0.9952, 0.4226], ["H", "2i", 0.1723, 0.2639, 0.5288], ["H", "2i", 0.2558, 0.269, -0.0067], ["H", "2i", 0.2619, 0.4509, 0.3026], ["H", "2i", 0.269, 0.5772, 0.5455], ["H", "2i", 0.2673, 0.305, 0.6947], ["H", "2i", 0.3102, 0.1307, 0.6076], ["H", "2i", 0.3313, 0.6276, 0.1929], ["H", "2i", 0.3708, 0.8522, 0.5393], ["H", "2i", 0.3952, 0.8699, 0.3358], ["H", "2i", 0.4583, 0.6014, 0.4368], ["H", "2i", 0.5029, 0.9293, 0.8595], ["O", "2i", 0.4017, 0.1388, 0.8858], ["N", "2i", 0.0399, 0.0997, 0.1463], ["N", "2i", 0.0819, 0.1281, 0.7307], ["N", "2i", 0.1106, 0.6648, 0.8888], ["N", "2i", 0.1594, 0.3317, 0.0296], ["Cl", "2i", 0.4193, 0.6434, 0.8457]], "relaxed_in": "r²SCAN+rVV10", "starting_structure": "a measured one from the Crystallography Open Database"}, "ground_state": {"method": "r²SCAN+rVV10", "program": "dft", "energy_above_hull_meV_per_atom": 189, "band_gap_eV": 3.16, "magnetic_order": "none"}, "notes_on_the_results": {"notes": ["Spin–orbit coupling doesn't change the gap in r²SCAN on this structure, and so is taken not to change HSE06's."]}, "run_times": {"this_property": ["HSE06 single point with band energies (70 atoms, 12 k-points, bands at 6 k-points): 50 s on 32 vCPUs (Intel Xeon).", "r²SCAN single point, 2 runs (70 atoms): 7 s (16 k-points) and 28 s (80 k-points) on 16 vCPUs.", "r²SCAN single point with band energies, 2 runs (70 atoms, 16 k-points): 13 s (bands at 54 k-points) and 18 s (bands at 95 k-points) on 16 vCPUs (AMD EPYC).", "r²SCAN+SOC single point with band energies (70 atoms, 16 k-points, with a search for the band edges over many further k-points): 20 s on 16 vCPUs (AMD EPYC).", "Together these used 50 vCPU-minutes.", "Of these, the runs added for a study of the band edges with spin–orbit coupling (methods run: r²SCAN, r²SCAN+SOC) used 23 vCPU-minutes.", "A calculation may also rest on runs that weren't added for it."]}}